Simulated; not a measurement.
{"formula": "WO2", "space_group": "Pnma", "property": "electric field gradients and quadrupole couplings", "method": {"name": "r²SCAN+U (U = 3 eV on W)", "program": "dft", "known_error": "In our tests on 74 crystals, none a known magnet or with a U, 83 quadrupole couplings lay typically 10% from the measured ones, but small ones can be far off, and in four salts with nearly degenerate d orbitals Fe's Mössbauer splittings were mostly 1.6 to 3 times too large."}, "notes": ["The gradients are for atoms at rest. Vzz is the tensor's principal value of largest size. A coupling is the size of eQVzz/h, for the isotope's tabulated quadrupole moment Q (Stone, IAEA, INDC(NDS)-0833, 2021). A site's number counts its element's sites in the structure's order.", "Spin–orbit coupling is left out, which can move the gradients at and beside W. In our tests it moved some heavy elements' by next to nothing, and Bi's in Bi₂Se₃ by over half.", "We haven't compared a gradient at W1 and W2 with measurement, so the known error doesn't cover it.", "The remaining notes are on the crystal's structure and ground state.", "A real form can lie above another if it is made at high pressure or temperature. DFT can also misrank two forms, as r²SCAN puts rutile above anatase, and hcp Co above bcc.", "A U works against bonds between atoms of Mo or W, and favours moments in their place. There are such bonds in this crystal, whose energy above the hull may therefore be much too high, unless the competing phases have them too.", "In our tests on oxides, the gap in r²SCAN with a U missed measured ones by 0.5 eV on average, and was about as often too wide as too narrow."], "caution": "Some of these results are doubtful; see the notes after them.", "structure": {"cell": {"a": 9.709, "b": 8.457, "c": 4.787}, "sites": [["W", "4c", 0.1349, 0.25, 0.0212], ["W", "8d", 0.134, 0.6012, 0.5069], ["O", "4c", 0.2943, 0.25, 0.3053], ["O", "4c", 0.4592, 0.25, 0.7458], ["O", "8d", 0.0441, 0.0865, 0.279], ["O", "8d", 0.1991, 0.0722, 0.777]], "relaxed_in": "r²SCAN+U (U = 3 eV on W)", "starting_structure": "a calculated one from the Open Quantum Materials Database"}, "values": {"sites": {"W1": {"Vzz_1e21_V_per_m2": -18.7, "asymmetry": 0.86}, "W2": {"Vzz_1e21_V_per_m2": -18.0, "asymmetry": 0.91}, "O1": {"Vzz_1e21_V_per_m2": -1.04, "asymmetry": 0.43, "Vzz_axis": "along c", "isotope": "17O", "quadrupole_coupling_size_MHz": 0.645, "highest_NQR_line_MHz": 0.187}, "O2": {"Vzz_1e21_V_per_m2": -3.81, "asymmetry": 0.76, "Vzz_axis": "at 84° to its shortest bond (to W)", "isotope": "17O", "quadrupole_coupling_size_MHz": 2.36, "highest_NQR_line_MHz": 0.649}, "O3": {"Vzz_1e21_V_per_m2": -5.35, "asymmetry": 0.63, "Vzz_axis": "at 87° to its shortest bond (to W)", "isotope": "17O", "quadrupole_coupling_size_MHz": 3.31, "highest_NQR_line_MHz": 0.933}, "O4": {"Vzz_1e21_V_per_m2": -3.24, "asymmetry": 0.84, "Vzz_axis": "at 84° to its shortest bond (to W)", "isotope": "17O", "quadrupole_coupling_size_MHz": 2.0, "highest_NQR_line_MHz": 0.544}}}, "ground_state": {"method": "r²SCAN+U", "program": "dft", "energy_above_hull_meV_per_atom": 70, "magnetic_order": "none"}, "notes_on_the_results": {"notes": ["By Löwdin's projections, O2's p orbital along the axis of Vzz holds 1.68 electrons, and the two across it 1.61 each on average; O3's p orbital along the axis of Vzz holds 1.75 electrons, and the two across it 1.63 each on average; O4's p orbital along the axis of Vzz holds 1.69 electrons, and the two across it 1.62 each on average. These counts move charge from anions to cations, so they compare only between sites with like neighbours, and to about 0.03 electron. In our tests an imbalance of under 0.2 electron followed the gradient poorly.", "Where the asymmetry is near 1, Vzz's sign and axis say little.", "The remaining notes are on the crystal's structure and ground state.", "The crystal lies 70 meV per atom above another structure of this formula, one from the Materials Project in space group P4_2/mnm.", "One compound that might be among its lowest competing phases, W₈O₂₁ (from the Materials Project, space group Pbam, with 116 atoms in its primitive cell), went uncalculated, so the energy above the hull may be too low.", "The lowest calculated mixture of competing phases rests on the fitted energy of W, with which that metal's compounds are usually off by 0.1 eV for each of its atoms, and seldom by over 0.3. Alloys and other metal-rich compounds of W are left out in r²SCAN+U, and one of them might lower the mixture."]}, "run_times": {"this_property": ["r²SCAN+U single point with electric field gradients (36 atoms, 108 k-points): 10 s on 16 vCPUs (AMD EPYC).", "r²SCAN+U single point (36 atoms, 108 k-points): 13 s on 16 vCPUs (AMD EPYC).", "Together these used 6.1 vCPU-minutes."]}}